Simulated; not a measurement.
{"formula": "Hf3AlN", "space_group": "Cmcm", "property": "shifts of the vibrations at Γ with pressure", "method": {"name": "harmonic modes at Γ, from force constants by perturbation theory in r²SCAN, in cells with 2% less and more volume, with the shape and atoms relaxed", "program": "The DFT code, with our own scripts for the modes and their slopes", "known_error": "In our only test on a metal, Sb, the slope was nearly twice the measured one, while in 14 insulators without moments, half of 62 measured slopes, all under 10 cm⁻¹ per GPa, were met within 0.4."}, "notes": ["A Grüneisen parameter is −d ln ν/d ln V, and a slope is that times the frequency over the bulk modulus, both at zero pressure and 0 K.", "In our tests, two codes' Grüneisen parameters differed by up to 0.15 for lines above 170 cm⁻¹, and mostly by up to 0.4 for those from 90 to 150, and none under 90 was compared. For a line near 90 cm⁻¹ that pressure softens fast, they were −5.9 and −4.4.", "The k-points can move a metal's low modes far: in our tests a denser mesh raised one by half in one metal, and made a large imaginary one real in another.", "The values leave out spin–orbit coupling."], "caution": "Some of these results are doubtful; see the notes after them.", "values": {"highest_mode_slope_cm-1_per_GPa": 4.7, "highest_mode_gruneisen_parameter": 1.43, "least_gruneisen_parameter_of_modes_from_50_cm-1": 0.8, "modes": [{"frequency_cm-1": 93, "symmetry": "Ag", "allowed_in": "Raman", "gruneisen_parameter": 1.4, "slope_cm-1_per_GPa": 0.8, "kinetic_energy_and_motion": "Hf 100%"}, {"frequency_cm-1": 94, "symmetry": "B1u", "allowed_in": "infrared", "gruneisen_parameter": 1.0, "slope_cm-1_per_GPa": 0.6, "kinetic_energy_and_motion": "Hf 96%"}, {"frequency_cm-1": 100, "symmetry": "Au", "allowed_in": "neither Raman nor infrared", "gruneisen_parameter": 1.1, "slope_cm-1_per_GPa": 0.7, "kinetic_energy_and_motion": "Hf 98%"}, {"frequency_cm-1": 105, "symmetry": "B1g", "allowed_in": "Raman", "gruneisen_parameter": 1.5, "slope_cm-1_per_GPa": 1.0, "kinetic_energy_and_motion": "Hf 96%"}, {"frequency_cm-1": 114, "symmetry": "Ag", "allowed_in": "Raman", "gruneisen_parameter": 0.8, "slope_cm-1_per_GPa": 0.6, "kinetic_energy_and_motion": "Hf 94%"}, {"frequency_cm-1": 121, "symmetry": "B2g", "allowed_in": "Raman", "gruneisen_parameter": 2.0, "slope_cm-1_per_GPa": 1.5, "kinetic_energy_and_motion": "Hf 100%"}, {"frequency_cm-1": 121, "symmetry": "B2u", "allowed_in": "infrared", "gruneisen_parameter": 1.6, "slope_cm-1_per_GPa": 1.2, "kinetic_energy_and_motion": "Hf 99%"}, {"frequency_cm-1": 121, "symmetry": "B3g", "allowed_in": "Raman", "gruneisen_parameter": 2.1, "slope_cm-1_per_GPa": 1.6, "kinetic_energy_and_motion": "Hf 100%"}, {"frequency_cm-1": 130, "symmetry": "B3g", "allowed_in": "Raman", "gruneisen_parameter": 1.4, "slope_cm-1_per_GPa": 1.1, "kinetic_energy_and_motion": "Hf 100%"}, {"frequency_cm-1": 133, "symmetry": "B1g", "allowed_in": "Raman", "gruneisen_parameter": 1.3, "slope_cm-1_per_GPa": 1.1, "kinetic_energy_and_motion": "Hf 100%"}, {"frequency_cm-1": 140, "symmetry": "B2u", "allowed_in": "infrared", "gruneisen_parameter": 1.1, "slope_cm-1_per_GPa": 1.0, "kinetic_energy_and_motion": "Hf 99%"}, {"frequency_cm-1": 150, "symmetry": "B1u", "allowed_in": "infrared", "gruneisen_parameter": 1.1, "slope_cm-1_per_GPa": 1.0, "kinetic_energy_and_motion": "Hf 96%"}, {"frequency_cm-1": 154, "symmetry": "B3u", "allowed_in": "infrared", "gruneisen_parameter": 1.0, "slope_cm-1_per_GPa": 1.0, "kinetic_energy_and_motion": "Hf 100%"}, {"frequency_cm-1": 170, "symmetry": "Ag", "allowed_in": "Raman", "gruneisen_parameter": 1.63, "slope_cm-1_per_GPa": 1.7, "kinetic_energy_and_motion": "Hf 100%"}, {"frequency_cm-1": 180, "symmetry": "B3g", "allowed_in": "Raman", "gruneisen_parameter": 1.58, "slope_cm-1_per_GPa": 1.8, "kinetic_energy_and_motion": "Hf 98%"}, {"frequency_cm-1": 277, "symmetry": "B1g", "allowed_in": "Raman", "gruneisen_parameter": 1.59, "slope_cm-1_per_GPa": 2.7, "kinetic_energy_and_motion": "Al 95%"}, {"frequency_cm-1": 278, "symmetry": "B3u", "allowed_in": "infrared", "gruneisen_parameter": 1.57, "slope_cm-1_per_GPa": 2.7, "kinetic_energy_and_motion": "Al 95%"}, {"frequency_cm-1": 310, "symmetry": "B2u", "allowed_in": "infrared", "gruneisen_parameter": 1.74, "slope_cm-1_per_GPa": 3.3, "kinetic_energy_and_motion": "Al 91%"}, {"frequency_cm-1": 321, "symmetry": "Ag", "allowed_in": "Raman", "gruneisen_parameter": 1.57, "slope_cm-1_per_GPa": 3.1, "kinetic_energy_and_motion": "Al 94%"}, {"frequency_cm-1": 324, "symmetry": "B1u", "allowed_in": "infrared", "gruneisen_parameter": 1.62, "slope_cm-1_per_GPa": 3.2, "kinetic_energy_and_motion": "Al 90%"}, {"frequency_cm-1": 331, "symmetry": "B3g", "allowed_in": "Raman", "gruneisen_parameter": 1.59, "slope_cm-1_per_GPa": 3.2, "kinetic_energy_and_motion": "Al 97%"}, {"frequency_cm-1": 455, "symmetry": "B1u", "allowed_in": "infrared", "gruneisen_parameter": 1.67, "slope_cm-1_per_GPa": 4.7, "kinetic_energy_and_motion": "N 93%; stretches Hf–N"}, {"frequency_cm-1": 475, "symmetry": "B2u", "allowed_in": "infrared", "gruneisen_parameter": 1.53, "slope_cm-1_per_GPa": 4.5, "kinetic_energy_and_motion": "N 96%; stretches Hf–N"}, {"frequency_cm-1": 480, "symmetry": "B1u", "allowed_in": "infrared", "gruneisen_parameter": 1.49, "slope_cm-1_per_GPa": 4.4, "kinetic_energy_and_motion": "N 96%; stretches Hf–N"}, {"frequency_cm-1": 523, "symmetry": "B2u", "allowed_in": "infrared", "gruneisen_parameter": 1.55, "slope_cm-1_per_GPa": 5.0, "kinetic_energy_and_motion": "N 99%; stretches Hf–N"}, {"frequency_cm-1": 528, "symmetry": "Au", "allowed_in": "neither Raman nor infrared", "gruneisen_parameter": 1.41, "slope_cm-1_per_GPa": 4.6, "kinetic_energy_and_motion": "N 98%; stretches Hf–N"}, {"frequency_cm-1": 532, "symmetry": "B3u", "allowed_in": "infrared", "gruneisen_parameter": 1.43, "slope_cm-1_per_GPa": 4.7, "kinetic_energy_and_motion": "N 97%; stretches Hf–N"}], "bulk_modulus_GPa": 162, "percent_change_of_axes_for_1_percent_of_volume": {"a": 0.29, "b": 0.39, "c": 0.32}}, "measured": ["Measured on Hf3AlN (phase not stated): bulk modulus 149 GPa (ceramic)."], "structure": {"cell": {"a": 3.308, "b": 11.345, "c": 8.856}, "sites": [["Hf", "4c", 0, 0.0434, 0.25], ["Hf", "8f", 0, 0.3714, 0.0421], ["Al", "4c", 0, 0.7468, 0.25], ["N", "4a", 0, 0, 0]], "relaxed_in": "r²SCAN", "starting_structure": "a calculated one from the Materials Project"}, "ground_state": {"method": "r²SCAN", "program": "dft", "energy_above_hull_meV_per_atom": 0, "magnetic_order": "none"}, "notes_on_the_results": {"notes": ["If it's really a metal, free electrons largely hide the infrared lines.", "A separate calculation of its harmonic spectrum, by frozen waves, found no imaginary mode at its own wavevectors."]}, "run_times": {"this_property": ["r²SCAN relaxation in a fixed cell, 8 runs (10 atoms, 600 k-points): from 20 s (2 steps) to 39 s (4 steps) on 16 vCPUs (AMD EPYC), summing to 3.6 min.", "r²SCAN DFPT Γ-point phonons with their ground state, 3 runs (10 atoms, 600 k-points): 25 to 40 min each on 16 vCPUs (AMD EPYC), summing to 96 min.", "Together these used 27 vCPU-hours."]}}